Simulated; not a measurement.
{"formula": "SrAu2Sn2", "space_group": "P4/nmm", "property": "thermal expansion", "method": {"name": "harmonic phonons by finite displacements in r²SCAN", "program": "Our DFT code for the forces and phonopy 4.13 for the interpolation, with our own scripts for the force constants and sums", "known_error": "In our tests of r²SCAN, 11 of 136 crystals with a measured structure had an imaginary mode, and in 7 crystals whose lowest mode was at 20i to 73i cm⁻¹, VASP's lay within 9 cm⁻¹ of it."}, "notes": ["The electrons are smeared by 0.15 eV, which weakens any anomaly that comes from the Fermi surface.", "In a metal an imaginary mode can depend on the functional: in our test on a compound without moments, one of about 70i cm⁻¹ in r²SCAN was a real 75 in PBEsol.", "The k-points can move a metal's low modes far: in our tests a denser mesh raised one by half in one metal, and made a large imaginary one real in another.", "The values leave out spin–orbit coupling."], "values": {"mean_linear_expansion_at_300_K_1e-6_per_K": null}, "structure": {"origin_choice": 2, "cell": {"a": 4.723, "c": 11.295}, "sites": [["Sr", "2c", 0.25, 0.25, 0.2379], ["Au", "2a", 0.75, 0.25, 0], ["Au", "2c", 0.25, 0.25, 0.6355], ["Sn", "2b", 0.75, 0.25, 0.5], ["Sn", "2c", 0.25, 0.25, 0.8729]], "relaxed_in": "r²SCAN", "starting_structure": "a calculated one from the Materials Project"}, "ground_state": {"method": "r²SCAN", "program": "our DFT code", "energy_above_hull_meV_per_atom": 0, "magnetic_order": "none"}, "notes_on_the_results": {"notes": ["No expansion was calculated, since the quasi-harmonic approximation needs every phonon to be real.", "There are imaginary modes at 2 of the 6 wavevectors that were calculated. The lowest calculated mode is 23i cm⁻¹ at Z. It has 61% of its kinetic energy on Au and 34% on Sn, and moves the atoms mostly perpendicular to c. So the crystal, as calculated, would probably distort at 0 K, unless zero-point motion prevents it. Heat can make such a structure stable, which harmonic phonons can't show."]}, "run_times": {"this_property": ["Our DFT code, r²SCAN single point (10 atoms, 256 k-points): 25 s on 4 vCPUs (AMD EPYC).", "Our DFT code, r²SCAN single point, 45 runs: from 13 s (10 atoms, 800 k-points) to 90 s (20 atoms, 400 k-points) on 16 vCPUs, summing to 38 min.", "phonopy, phonon spectrum and thermal properties from given force constants (10 atoms): 2 s on 4 vCPUs (AMD EPYC).", "phonopy, phonon density of states from given force constants (10 atoms): 3 s on 4 vCPUs (AMD EPYC).", "Together these used 10 vCPU-hours."]}}